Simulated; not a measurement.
{"formula": "Ir3Zn8", "space_group": "C2/m", "property": "orbital make-up of the electronic states", "method": {"name": "r²SCAN, with Löwdin's projections of the states", "program": "our DFT code", "known_error": "In our tests on 61 crystals, our DFT code and VASP agreed within 0.05 eV on a centre and 1 point on a share nine times in ten, but another choice of orbitals often changes a share by 10 to 60% of itself, and typically moves a centre by 0.1 eV, or by 0.3 for an early metal's d and 0.7 for a metal's p."}, "notes": ["Our DFT code projects the states on free atoms' orbitals, made orthogonal by Löwdin's method, and our own script averages over energy, so counts and shares are approximate.", "A shell's centre is the mean energy of the middle 80% of its filled states, over all its element's atoms, and its marks are the means around their 10% and 90% points. Its count includes its share of the bonds, so a formally empty shell has one too.", "In our tests against measurement (in arXiv:1505.05245 and arXiv:2007.11150), r²SCAN put the d states of Zn and Cd 1.6 to 3.2 eV too high.", "Energies are from the Fermi level, and states are counted down to −12 eV, or −17 for Zn 3d. A shell may have gaps between its marks, so its centre is a mean and needn't be a level. Weight in a distant band can pull a mark far out, and the centre too.", "Densities of states are of both spins, and are converged to about 5%, except beside narrow peaks and in dips. Those at the Fermi level are averaged over about 0.1 eV, so beside a steep edge they take in its tail.", "These states are calculated without spin–orbit coupling, which would split Ir 5d."], "caution": "Some of these results are doubtful; see the notes after them.", "values": {"filled_shells": {"Ir 5d": {"electrons_per_atom": 8.6, "centre_eV": -2.76, "lower_mark_eV": -5.8, "upper_mark_eV": -1.2}, "Zn 3d": {"electrons_per_atom": 10.0, "centre_eV": -7.58, "lower_mark_eV": -8.3, "upper_mark_eV": -6.8}}, "states_at_the_fermi_level_per_eV_per_atom": 0.24, "mean_states_per_eV_per_atom_in_ranges_from_the_fermi_level": {"−1.5 to 0 eV": 0.42, "−0.3 to 0 eV": 0.26, "0 to 0.3 eV": 0.22, "0 to 1.5 eV": 0.27}, "shares_at_the_fermi_level_percent": {"Ir 5d": 37, "Zn 3d": 3, "the rest": 60}, "states_at_the_fermi_level_per_eV_per_atom_of_its_element": {"Ir 5d": 0.32, "Zn 3d": 0.009}}, "structure": {"cell": {"a": 9.332, "b": 3.133, "c": 10.555, "beta": 104.06}, "sites": [["Ir", "2a", 0, 0, 0], ["Ir", "4i", 0.0956, 0, 0.6447], ["Zn", "4i", 0.1783, 0, 0.2734], ["Zn", "4i", 0.272, 0, 0.9084], ["Zn", "4i", 0.3678, 0, 0.5434], ["Zn", "4i", 0.4547, 0, 0.1792]], "relaxed_in": "r²SCAN", "starting_structure": "a calculated one from the Alexandria database"}, "ground_state": {"method": "r²SCAN", "program": "our DFT code", "energy_above_hull_meV_per_atom": 50, "magnetic_order": "none"}, "notes_on_the_results": {"notes": ["Within 1.5 eV of the Fermi level the density of states, per eV and atom and averaged over about 0.1 eV, is highest (0.67) at the lower end of that range. Within 1.5 eV of the Fermi level it is lowest (0.21) at +0.25 eV.", "The rest of the states lies in shells that aren't named, such as most elements' outer s, or in no orbital, as between the atoms. At the Fermi level it is so large that the named shells are a poor description. Most metals' empty p shells aren't projected on, so their neighbours' counts and shares take in part of that weight."]}, "run_times": {"this_property": ["Our DFT code, r²SCAN single point with density of states (11 atoms, 576 k-points, 3,388-point k-mesh for the density of states): 63 s on 16 vCPUs (AMD EPYC)."]}}